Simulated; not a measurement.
{"formula": "W2(PO4)3", "space_group": "R-3", "property": "orbital make-up of the electronic states", "method": {"name": "r²SCAN+U (U = 3 eV on W), with Löwdin's projections of the states", "program": "our DFT code", "known_error": "In our tests on eleven compounds of Cr to Ni, VASP's U, which acts on other orbitals than our DFT code's, gave the d states 1 to 9 points more of the valence edge, in one made the lowest empty state another band's, and moved the d states' centre up by up to 0.4 eV and the anion's p down by up to 0.6 in the five where those were compared, while another choice of orbitals often changes a share by 10 to 60% of itself."}, "notes": ["Our DFT code projects the states on free atoms' orbitals, made orthogonal by Löwdin's method, and our own script averages over energy, so counts and shares are approximate.", "A shell's centre is the mean energy of the middle 80% of its filled states, over all its element's atoms, and its marks are the means around their 10% and 90% points. Its count includes its share of the bonds, so a formally empty shell has one too.", "What a shell has below the lowest energy that is counted, as in the 2s bands of N, O and F, is left out, so its count can be short.", "Energies are from the valence-band top, and states are counted down to −12 eV. A shell may have gaps between its marks, so its centre is a mean and needn't be a level. Weight in a distant band can pull a mark far out, and the centre too.", "The U lowers the filled states of the shell that it acts on and raises the empty ones, so these figures depend on its size.", "The shares of the highest filled and the lowest empty state are means over any states that are degenerate with them. Those within 0.3 eV can differ, since a flatter band nearby can outweigh that state.", "The rest of the states lies in shells that aren't named, such as most elements' outer s, or in no orbital, as between the atoms. Most metals' empty p shells aren't projected on, so their neighbours' counts and shares take in part of that weight.", "These states are calculated without spin–orbit coupling, which would split W 5d.", "The remaining notes are on the crystal's structure and ground state.", "The gap in r²SCAN+U may be too narrow, but a U on Mo or W can also open a gap in a crystal that is really a metal.", "The magnetic orders were compared without spin–orbit coupling, which is strong on W, and can change which is lowest.", "r²SCAN+U can choose the wrong magnetic order, or give one to a crystal that really has none."], "caution": "The crystal's structure or ground state is in some doubt; see the notes after the results.", "structure": {"cell": {"a": 8.573, "c": 22.267}, "sites": [["W", "6c", 0, 0, 0.1421], ["W", "6c", 0, 0, 0.3549], ["P", "18f", 0.0019, 0.2835, 0.7504], ["O", "18f", -0.0028, 0.8131, 0.9082], ["O", "18f", 0.0085, 0.8137, 0.1901], ["O", "18f", 0.07, 0.2216, 0.4059], ["O", "18f", 0.0682, 0.212, 0.7]], "relaxed_in": "r²SCAN+U (U = 3 eV on W)", "starting_structure": "a calculated one from the Materials Project"}, "values": {"filled_shells": {"W 5d": {"electrons_per_atom": 3.4, "centre_eV": -4.83, "lower_mark_eV": -9.5, "upper_mark_eV": 0.0}, "P 3p": {"electrons_per_atom": 1.0, "centre_eV": -7.15, "lower_mark_eV": -8.9, "upper_mark_eV": -3.9}, "O 2p": {"electrons_per_atom": 5.0, "centre_eV": -4.91, "lower_mark_eV": -8.8, "upper_mark_eV": -2.5}}, "shares_within_0.3_eV_of_the_valence_band_top_percent": {"W 5d": 56, "O 2p": 37, "P 3p": 3, "the rest": 4}, "shares_within_0.3_eV_of_the_conduction_band_bottom_percent": {"W 5d": 69, "O 2p": 23, "P 3p": 3, "the rest": 5}, "shares_of_the_highest_filled_state_percent": {"W 5d": 57, "O 2p": 37, "P 3p": 2, "the rest": 4}, "shares_of_the_lowest_empty_state_percent": {"W 5d": 70, "O 2p": 20, "P 3p": 5, "the rest": 5}}, "ground_state": {"method": "r²SCAN+U", "program": "our DFT code", "energy_above_hull_meV_per_atom": 6, "magnetic_order": "antiferromagnetic"}, "notes_on_the_results": {"notes": ["The remaining notes are on the crystal's structure and ground state.", "The electrons with a U may settle in several states, and this is the lowest that a search found in this cell."]}, "run_times": {"this_property": ["Our DFT code, r²SCAN+U single point with density of states (34 atoms, 4×4×4 k-mesh, 8×8×8 k-mesh for the density of states, spin-polarised): 3.1 min on 16 vCPUs (AMD EPYC)."]}}